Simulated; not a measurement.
{"title": "Ge₂H₆(g) → GeH₃* + GeH₃*, at whichever two nearby dimer atoms give the lowest path (bare Ge and bare Ge) on Ge(001)-2×1, strained by +1.5% in its plane", "sort": "dissociative adsorption", "process": "epitaxy on Ge from the vapour, or its doping, pretreatment or contamination", "equation": "Ge₂H₆(g) → GeH₃* + GeH₃*", "surface": "Ge(001)-2×1, strained by +1.5% in its plane: rows of dimers, eight to a cell. It is clean. The site is whichever two nearby dimer atoms give the lowest path (Ge and Ge), which are bare. In the equation, * marks a group on the surface.", "molecules": ["digermane"], "series": [{"series": "dissociative adsorption, as the strain changes (reaction: Ge₂H₆(g) → GeH₃* + GeH₃*; crystal: Ge; face: (001)-2×1; cover of the other sites: none; at whichever two nearby dimer atoms give the lowest path (bare Ge and bare Ge))", "what_changes": "the strain", "here": "strained by +1.5% in its plane"}, {"series": "dissociative adsorption, as the crystal changes (reaction: Ge₂H₆(g) → GeH₃* + GeH₃*; face: (001)-2×1; cover of the other sites: none; site: whichever two nearby dimer atoms give the lowest path; strain: strained by +1.5% in its plane)", "what_changes": "the crystal", "here": "Ge, at whichever two nearby dimer atoms give the lowest path (bare Ge and bare Ge)"}, {"series": "dissociative adsorption, as the reaction changes (crystal: Ge; face: (001)-2×1; cover of the other sites: none; strain: strained by +1.5% in its plane; at whichever two nearby dimer atoms give the lowest path (bare Ge and bare Ge))", "what_changes": "the reaction", "here": "Ge₂H₆(g) → GeH₃* + GeH₃*"}], "method": {"slab": "The slab has 7 atomic layers, and was built, before its strain, at the bulk's r²SCAN+rVV10 lattice constants. Its lowest two layers are held, as is the underside's ending of H. The top's reconstruction and cover were chosen, and weren't tested against others. For this record DFT relaxed all but the 64 held atoms of the slab's 144 (Ge₁₁₂H₃₂), in a periodic cell of 16.24 by 16.24 Å at 90° (2.64 nm²) that is 27.5 Å high.", "dft": "Plane-wave PAW DFT in our DFT code, with a cutoff of 510 eV (around which the plane waves fade out), the single k-point (0.25, 0.25), Gaussian smearing of 0.02 eV and a dipole correction. Each gas is one molecule in a box, at the same cutoff. Structures were converged on r²SCAN+rVV10's own forces, to 0.03 eV/Å unless a doubt says otherwise, by our optimiser, in which a learned potential only chooses the next point. Each energy is then a single point with a search for lower electronic states, magnetic ones included. The values in HSE06-D3(BJ), rev-vdW-DF2 and RPBE are such single points on r²SCAN+rVV10's structures, and not those methods' own minima or saddles. RPBE has no dispersion term, so can put a state that dispersion binds, as it does a large adsorbed molecule, far too high.", "search": "Paths were searched with the potential PET-MAD (PET-MAD-S 1.6, learned from r²SCAN without spin), with D3(BJ) added. From 10 choices of reacting atoms it relaxed 336 poses with the bonds half made, tried to climb from 51 of them to saddles, and drove the bonds from 30 other starts, and found 18 paths, repeats included. The choices were of these sorts: the two halves go to the two atoms of one dimer; the two halves go to neighbouring atoms of two dimers in one row; the two halves go to facing atoms of two dimer rows; the two halves go to opposite ends of two neighbouring dimers. 8 of the lowest paths were then tried in DFT. The record gives one that runs downhill from the gas if there is one, and otherwise the lowest, preferring those without side reactions. Each saddle has a negative curvature in DFT, and was followed down on both sides. A lower path, or another reaction altogether, may exist. Any barrier between the gas and the path's start wasn't searched for in DFT.", "zero_point_terms": "They are harmonic, from the vibrations of 14 atoms at and around the reacting bonds, with all the others held. Each is for r²SCAN+rVV10's own states, and needn't suit a method whose value is between others.", "warnings": "The optimiser's points go through the program's interface for dynamics, which can warn of a trajectory's energy whenever the search jumps to an unrelated structure. A real change of electronic state at a given structure shows against its single point, and is then listed as a doubt."}, "known_errors": ["This sort of step missed our check against measurements. Against 3 measured activation energies of hydrides' and HCl's sticking on Si(001) and Ge(001), with zero-point terms added and the lowest of our mechanisms for each, r²SCAN+rVV10 was off by 0.33 eV on average (98% of their mean size), and too low in each. On the same structures the error was 0.26 eV (77%) in HSE06-D3(BJ), 0.21 eV (62%) in rev-vdW-DF2, 0.19 eV (57%) in RPBE. An apparent activation energy of sticking is only a rough measure of the saddle's energy from the gas.", "In 94 random steps of this kind, a second search with two to four times the tries found a path more than 0.1 eV lower, or one with no barrier, in 6, where barriers averaged 1.0 eV. Six slower ones hadn't ended, and neither search can find a mechanism that wasn't among its routes.", "On our structures, mostly of non-metals, VASP's single points repeated 133 of r²SCAN+rVV10's barriers to 0.008 eV on average (1% of their mean size), and 159 reaction energies to 0.012 eV (1%). A finer k-mesh moved such values by under 0.01 eV on average (under 1%), and by 0.17 eV at most.", "Energies are electronic ones, extrapolated to no smearing, with no zero-point, thermal or entropy terms and no spin–orbit coupling. They hold for this slab and coverage, and the slab's size wasn't varied for this case."], "doubts": ["Some of these results are doubtful; see the notes after them."], "reacting_bonds": {"site_and_mechanism": "the two halves go to the two atoms of one dimer", "bonds_to_form": ["Ge145–Ge12", "Ge146–Ge11"], "bonds_to_break": ["Ge145–Ge146"]}, "outcome": "One saddle was found on the path.", "values": [{"quantity": "barrier", "definition": "The energy of the saddle less that of the adsorbed complex. The path itself starts 0.20 eV above the latter, and no barrier between those two was calculated.", "eV": null}, {"quantity": "saddle's energy from the gas", "definition": "The energy of the saddle less that of the reactants apart. It's negative where the saddle lies below the gas's level.", "eV": null}, {"quantity": "reverse barrier", "definition": "The energy of the saddle less that of the path's end.", "eV": null}, {"quantity": "largest rise", "definition": "Each method's own largest rise from one state to a later one, between the reactants and the products, among the states that it calculated. In r²SCAN+rVV10 it's from the adsorbed complex to the saddle.", "eV": null}, {"quantity": "adsorption energy", "definition": "The energy of the adsorbed complex less that of the reactants apart. It's negative where the gas binds, before it reacts. Only places near the reacting sites were searched.", "eV": {"r²SCAN+rVV10": -0.62, "HSE06-D3(BJ)": -0.79, "rev-vdW-DF2": -0.51, "RPBE": 0.2}, "agreement": "The slab's 3 methods with dispersion agree on the sign, and span 0.28 eV, or 45% of r²SCAN+rVV10's value. RPBE, without dispersion, has the opposite sign to r²SCAN+rVV10.", "zero_point_term_to_add_eV": {"r²SCAN+rVV10": 0.0}}, {"quantity": "reaction energy", "definition": "The energy of the path's end less that of the reactants apart. It's negative where the step releases energy. The product is the minimum in which this path ends, and may not be the lowest.", "eV": {"r²SCAN+rVV10": -1.98, "HSE06-D3(BJ)": -2.14, "rev-vdW-DF2": -1.62, "RPBE": -1.07}, "agreement": "The slab's 3 methods with dispersion agree on the sign, and span 0.52 eV, or 26% of r²SCAN+rVV10's value. RPBE, without dispersion, has the same sign as r²SCAN+rVV10.", "zero_point_term_to_add_eV": {"r²SCAN+rVV10": 0.02}}], "notes": ["A separate search over sites and conformers found no product of this equation alone that lies more than 0.05 eV below this path's.", "No rate is given, since the barrier or the vibrations that were calculated don't support one.", "HSE06-D3(BJ)'s values are less sure, since the program warned of the adsorbed complex (dispersion reference change)."], "states": {"about": "All of these are r²SCAN+rVV10's, unless a key names another method. An atom's number is its place in the cell, and a bonded neighbour is any atom within about 1.3 times the sum of the covalent radii, which at a saddle can be a mere contact. Energies count from the surface before the step, with any arriving gas far away. An imaginary wavenumber is from DFT's curvature along a direction that the optimiser's model gave, so its size is a lower limit. Stiff vibrations are the harmonic ones above 1300 cm⁻¹, of the atoms around the reacting bonds alone. Bader's charges are left out where their basins were doubtful, and on a slab with covalent bonds between like atoms, where their signs can mislead. Löwdin's are on another scale, and are too positive by the electrons that their orbitals miss, as their mean shows. A slab's gap and edges are those of the whole thin slab at its k-points, surface states and underside included, so they aren't the material's own. Those points omit Γ, so they can overstate even the slab's gap, and serve only to compare states. Where a molecule has no bound empty level, its LUMO is a state of its box. The dipole is the whole cell's, and is positive where its positive end is on top.", "in_order": [{"state": "the surface before the step", "is": "a minimum", "bonded_neighbours_Å": {"Ge11": "Ge23 2.46, Ge27 2.46, Ge12 2.54", "Ge12": "Ge11 2.54, Ge24 2.54, Ge28 2.54"}, "loewdin_charges_e": {"Ge11": 0.2, "Ge12": -0.09, "mean of all atoms": 0.03}, "gap_eV": {"r²SCAN+rVV10": 0.62, "HSE06-D3(BJ)": 0.96}, "band_edges_from_the_vacuum_eV": {"r²SCAN+rVV10": {"highest_filled": -5.13, "lowest_empty": -4.51}, "HSE06-D3(BJ)": {"highest_filled": -5.22, "lowest_empty": -4.25}}, "dipole_e_Å": -0.1}, {"state": "the arriving gas", "is": "a molecule of Ge₂H₆", "lengths_Å": {"Ge145–Ge146": 2.4}, "stiff_vibrations_per_cm": [2136, 2141, 2145, 2146, 2155, 2156], "bonded_neighbours_Å": {"Ge145": "H152 1.52, H151 1.52, H150 1.52, Ge146 2.40", "Ge146": "H148 1.52, H149 1.52, H147 1.52, Ge145 2.40"}, "loewdin_charges_e": {"Ge145": 0.28, "Ge146": 0.28, "mean of all atoms": 0.04}, "homo_lumo_gap_eV": {"r²SCAN+rVV10": 6.99, "HSE06-D3(BJ)": 7.16}}, {"state": "the adsorbed complex", "is": "a minimum off the path, the lowest that was found with the gas whole, which may lie at another site", "energy_eV": -0.62, "lengths_Å": {"Ge145–Ge146": 2.41, "H151–Ge16": 1.91, "Ge145–Ge16": 3.25}, "stiff_vibrations_per_cm": [1726, 2127, 2134, 2148, 2153, 2162], "bonded_neighbours_Å": {"Ge16": "H151 1.91, Ge32 2.48, Ge28 2.48, Ge15 2.58", "Ge145": "H150 1.52, H152 1.53, H151 1.60, Ge146 2.41", "Ge146": "H148 1.52, H149 1.52, H147 1.52, Ge145 2.41", "H151": "Ge145 1.60, Ge16 1.91"}, "loewdin_charges_e": {"Ge16": 0.17, "Ge145": 0.36, "Ge146": 0.28, "H151": -0.05, "mean of all atoms": 0.03}, "gap_eV": {"r²SCAN+rVV10": 0.64, "HSE06-D3(BJ)": 0.98}, "dipole_e_Å": 0.22, "other_bonds_since_the_reactants": "Ge16–H151 formed"}, {"state": "the path's start", "is": "a minimum", "energy_eV": -0.41, "lengths_Å": {"Ge145–Ge12": 4.3, "Ge146–Ge11": 3.8, "Ge145–Ge146": 2.41}}, {"state": "the saddle", "is": "a saddle", "energy_eV": 0.07, "lengths_Å": {"Ge145–Ge12": 3.49, "Ge146–Ge11": 2.8, "Ge145–Ge146": 2.7}, "angles_deg": {"Ge146–Ge145–Ge12": 105, "Ge145–Ge146–Ge11": 61}, "imaginary_wavenumber_per_cm": 134, "stiff_vibrations_per_cm": [2092, 2101, 2111, 2128, 2144, 2151], "bonded_neighbours_Å": {"Ge11": "Ge27 2.50, Ge23 2.53, Ge12 2.63, Ge145 2.78, Ge146 2.80", "Ge12": "Ge24 2.54, Ge28 2.57, Ge11 2.63", "Ge145": "H150 1.52, H151 1.53, H152 1.53, Ge146 2.70, Ge11 2.78", "Ge146": "H149 1.52, H147 1.52, H148 1.53, Ge145 2.70, Ge11 2.80"}, "loewdin_charges_e": {"Ge11": 0.04, "Ge12": -0.08, "Ge145": 0.32, "Ge146": 0.35, "mean of all atoms": 0.03}, "gap_eV": {"r²SCAN+rVV10": 0.63, "HSE06-D3(BJ)": 0.97}, "dipole_e_Å": 0.19}, {"state": "the path's end", "is": "a minimum", "energy_eV": -1.98, "lengths_Å": {"Ge145–Ge12": 2.42, "Ge146–Ge11": 2.42, "Ge145–Ge146": 4.26}, "stiff_vibrations_per_cm": [2107, 2111, 2123, 2128, 2131, 2135], "bonded_neighbours_Å": {"Ge11": "Ge146 2.42, Ge23 2.48, Ge27 2.48, Ge12 2.51", "Ge12": "Ge145 2.42, Ge28 2.48, Ge24 2.48, Ge11 2.51", "Ge145": "H150 1.53, H152 1.53, H151 1.53, Ge12 2.42", "Ge146": "H149 1.53, H148 1.53, H147 1.53, Ge11 2.42"}, "loewdin_charges_e": {"Ge11": 0.0, "Ge12": 0.03, "Ge145": 0.28, "Ge146": 0.27, "mean of all atoms": 0.03}, "gap_eV": {"r²SCAN+rVV10": 0.64, "HSE06-D3(BJ)": 0.98}, "dipole_e_Å": -0.05}]}, "structures": {"about": "Positions in Å of the reacting groups and the atoms that hold them, with the vacuum along +z. The slab is periodic in its plane, so two bonded atoms may be printed a cell apart. The minima and saddles are r²SCAN+rVV10's.", "the path's start": "Ge11 9.11 8.12 14.82; Ge12 11.53 8.10 15.64; Ge23 8.22 5.97 14.02; Ge24 12.08 6.21 14.03; Ge27 8.22 10.28 14.04; Ge28 12.09 10.02 14.05; Ge145 8.71 9.58 18.52; Ge146 6.59 9.08 17.50; H147 6.71 7.86 16.58; H148 5.58 8.75 18.59; H149 6.07 10.25 16.67; H150 9.19 8.36 19.30; H151 9.77 9.92 17.48; H152 8.57 10.75 19.48", "the saddle": "Ge11 9.00 8.15 15.07; Ge12 11.57 8.05 15.65; Ge23 8.27 5.97 14.02; Ge24 12.08 6.19 14.01; Ge27 8.25 10.28 14.00; Ge28 12.05 10.00 14.05; Ge145 8.91 8.97 17.72; Ge146 6.75 7.75 16.68; H147 6.68 6.23 16.51; H148 6.23 8.10 18.07; H149 5.98 8.53 15.62; H150 9.27 7.85 18.69; H151 10.15 9.78 17.35; H152 7.91 9.94 18.34", "the path's end": "Ge11 8.81 8.12 15.20; Ge12 11.32 8.12 15.23; Ge23 8.25 6.01 14.02; Ge24 12.07 6.12 13.97; Ge27 8.25 10.23 14.03; Ge28 12.06 10.12 13.97; Ge145 12.33 8.14 17.43; Ge146 8.07 8.10 17.50; H147 6.58 7.80 17.54; H148 8.81 7.03 18.30; H149 8.32 9.45 18.16; H150 12.03 6.83 18.16; H151 13.84 8.29 17.27; H152 11.81 9.31 18.25"}, "notes_on_the_results": {"doubts": ["Another proposed path, which might be lower, came to nothing in DFT. A fragment took another site first."]}, "run_times": ["relaxations with the learned potential PET-MAD and D3(BJ) (144 atoms): 37 s on 8 vCPUs (AMD EPYC).", "r²SCAN+rVV10 relaxation in our DFT code, with the learned potential PET-MAD choosing the steps, 12 runs (144 to 154 atoms): 73 to 1,135 s each on 16 vCPUs (AMD EPYC, Intel Xeon).", "r²SCAN+rVV10 single point in our DFT code, with a search for lower electronic states, 14 runs (144 to 152 atoms): 164 to 665 s each on 16 vCPUs (AMD EPYC, Intel Xeon, Intel Xeon 6975P-C).", "search for the step's paths with the learned potential PET-MAD and D3(BJ), 2 runs (152 atoms): 7,863 to 9,057 s each on 16 vCPUs (AMD EPYC, Intel Xeon).", "r²SCAN+rVV10 relaxation of a molecule in our DFT code, with the learned potential PET-MAD choosing the steps (8 atoms): 21 s on 8 vCPUs (AMD EPYC).", "r²SCAN+rVV10 single point of a molecule in our DFT code, with a search for lower electronic states (8 atoms): 20 s on 8 vCPUs (AMD EPYC).", "r²SCAN+rVV10 search for saddles and their ends in our DFT code, with the learned potential PET-MAD choosing the steps, 2 runs (152 atoms): 9,522 to 13,541 s each on 16 vCPUs (AMD EPYC).", "search for the lowest product with the learned potential PET-MAD and D3(BJ) (152 atoms): 449 s on 16 vCPUs (AMD EPYC).", "r²SCAN+rVV10 relaxation in our DFT code, with the learned potential PET-MAD choosing the steps (152 atoms): 346 s on 32 vCPUs (Intel Xeon).", "r²SCAN+rVV10 single point in our DFT code, with a search for lower electronic states (152 atoms): 421 s on 32 vCPUs (AMD EPYC).", "rev-vdW-DF2 single point of a molecule in our DFT code, with a search for lower electronic states (8 atoms): 14 s on 8 vCPUs (AMD EPYC).", "RPBE single point of a molecule in our DFT code, with a search for lower electronic states (8 atoms): 6 s on 8 vCPUs (AMD EPYC).", "HSE06-D3(BJ) single point of a molecule in our DFT code, with a search for lower electronic states (8 atoms): 18 s on 8 vCPUs (AMD EPYC).", "rev-vdW-DF2 single point in our DFT code, with a search for lower electronic states, 3 runs (144 to 152 atoms): 206 to 249 s each on 16 vCPUs (AMD EPYC, Intel Xeon).", "RPBE single point in our DFT code, with a search for lower electronic states, 3 runs (144 to 152 atoms): 187 to 262 s each on 16 vCPUs (AMD EPYC).", "HSE06-D3(BJ) single point in our DFT code, with a search for lower electronic states (144 atoms): 34 s on one H200.", "HSE06-D3(BJ) single point in our DFT code, with a search for lower electronic states, 2 runs (152 atoms): 1,183 to 2,539 s each on 32 vCPUs (AMD EPYC, Intel Xeon).", "r²SCAN+rVV10 force constants by finite differences in our DFT code, 7 runs (144 to 152 atoms): 1,102 to 6,038 s each on 16 vCPUs (AMD EPYC, AMD EPYC 9R45, Intel Xeon).", "r²SCAN+rVV10 force constants by finite differences in our DFT code (8 atoms): 106 s on 8 vCPUs (AMD EPYC).", "rev-vdW-DF2 single points on 3 structures in our DFT code, with a search for lower electronic states (152 atoms): 871 s on 16 vCPUs (Intel Xeon).", "RPBE single points on 3 structures in our DFT code, with a search for lower electronic states (152 atoms): 592 s on 16 vCPUs (AMD EPYC).", "HSE06-D3(BJ) single points on 3 structures in our DFT code, with a search for lower electronic states (152 atoms): 115 s on one H100."]}